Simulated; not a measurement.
{"formula": "Ta3W", "space_group": "Fm-3m", "property": "Raman spectrum", "method": {"name": "harmonic modes at Γ, from force constants by perturbation theory in r²SCAN", "program": "The DFT code, with our own scripts for the modes and their symmetries", "known_error": "In our tests on 8 metals, half of 23 measured Raman lines were met within 2.1%, but three were 13 to 15% off."}, "notes": ["The lines' areas aren't calculated.", "The k-points can move a metal's low modes far: in our tests a denser mesh raised one by half in one metal, and made a large imaginary one real in another.", "The values leave out spin–orbit coupling."], "caution": "Some of these results are doubtful; see the notes after them.", "values": {"lines_allowed_by_symmetry": 1, "strongest_line_cm-1": 156, "strongest_line_percent_of_area": null, "strongest_line_efficiency_1e-9_per_cm_per_sr": null, "total_efficiency_1e-9_per_cm_per_sr": null, "lines": [{"frequency_cm-1": 156, "symmetry": "T2g", "kinetic_energy_and_motion": "Ta 100%"}], "optical_modes_by_where_symmetry_allows_them": {"Raman": "T2g", "infrared": "2T1u"}}, "structure": {"cell": {"a": 6.526}, "sites": [["Ta", "4a", 0, 0, 0], ["Ta", "8c", 0.25, 0.25, 0.25], ["W", "4b", 0.5, 0.5, 0.5]], "relaxed_in": "r²SCAN", "starting_structure": "an ordered model of a disordered alloy, made by putting other elements into a structure from the Materials Project or the Crystallography Open Database and relaxing it with the learned potential PET-OMat"}, "ground_state": {"method": "r²SCAN", "program": "dft", "energy_above_hull_meV_per_atom": 24, "magnetic_order": "none"}, "notes_on_the_results": {"notes": ["In r²SCAN the crystal has no gap, so any laser would be in resonance.", "A separate calculation of its harmonic spectrum, by frozen waves, found no imaginary mode at its own wavevectors.", "The remaining notes are on the crystal's structure and ground state.", "The crystal lies 24 meV per atom above another structure of this formula, one from Alexandria in space group Immm."]}, "run_times": {"this_property": ["r²SCAN DFPT Γ-point phonons with their ground state (4 atoms, 14×14×14 k-mesh): 69 s on 16 vCPUs (AMD EPYC)."]}}